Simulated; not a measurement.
{"material": "Hf0.5Zr0.5O2, as a (111) film at +1% biaxial strain", "series": ["Hf0.5Zr0.5O2, in a cell of 32 formula units, as a film at +1% strain: the film's plane changes", "Hf0.5Zr0.5O2, in a cell of 32 formula units, as a (111) film: the strain changes", "Fluorite oxides, in a cell of 32 formula units, as a (111) film at +1% strain: the host changes"], "method": "Plane-wave PAW DFT in our DFT code, with static nuclei, in a neutral periodic cell of 32 formula units, Hf16Zr16O64. Structures were searched with the learned potential PET-MAD, which also proposed the steps, and relaxed on r²SCAN+rVV10's forces at the k-point (¼, ¼, ¼). Values in r²SCAN, PBEsol and LDA are each relaxed again in that functional, on its own lattice, and HSE06's are single points on the r²SCAN+rVV10 structures. Energies, gaps and charges are taken on four k-points that include Γ, after a search for lower electronic states, which also tries spin in the main method, and in the others if the gap is narrow. A gap is between the last filled and the first empty level there, a defect's included. The smooth cutoff is centred at 570 eV, or 510 eV in HSE06. The film is a bulk cell with no surfaces, whose plane is held at this strain from the same composition's stress-free polar phase (positive is tensile). It can stretch and shear out of that plane. The polar phase's long axis is a, its polar and spacer layers alternate along b, and its polar axis is c. Space groups are those of the pure oxides. Each phase was tested for a plateau by relaxing its atoms further, towards 0.001 eV/Å, and then its cell if they moved, and any fall of over 0.5 meV per formula unit was kept. The cations are in one fixed quasi-random arrangement. Coordinations are Hoppe's effective ones, with their weighted bond lengths. Each rival phase is clamped to the same plane, in the lowest of the orientations that fit it best. The polar phase has the film's named orientation, and is listed again in its own lowest one, which is the fair match for its rivals. Lattices are in the first one's axes. The other methods keep the main one's orientations, which needn't be their lowest, as the functionals differ in how far they favour a denser one. A phase that wasn't found may last in an orientation that fits less well. Two cells' levels are lined up by the mean electrostatic potential at their O atoms. There is no vibrational, surface or interface energy.", "known_errors": ["The checks against measurements give mean differences, for r²SCAN+rVV10 unless another method is named. Our marks were set beforehand. A value's is in brackets, and changes between compositions or stresses have to be within 50% of their size, with 80% going the right way.", "The polar phase's lattice constants, against measured ones of HfO2 with Ce, Y or Zr and of ZrO2: 0.6% off on 16 values (mark 1%). This met our marks.", "The HSE06 gap, against a film of Hf0.5Zr0.5O2: 6% too high on 1 value (mark 10%). This met our marks.", "The tetragonal phase's energy over the monoclinic's at 0 K, against the heats of that change in hot HfO2 and ZrO2: 28% too high on 2 values (mark 30%); the change is 98% off. This missed our marks.", "Whether the dopants with which one lab found a high remanent polarisation (Y, La, Sr, Ba, Nd, Sm and Er) favour polar over monoclinic HfO2, at 6.25%, more than those with a low one (Al, Ga, In, Mg, Co and Ni): 42 of 42 pairs go the right way. This met our marks. The order within either group wasn't tested.", "Which way HfO2's phases move with more Y, Sr, Ba, Mg or Ce, against experiment: 5 of 6 go the right way. This met our marks. The wrong one is Mg's.", "Other dopants weren't checked, nor the effects of vacancies or strain.", "VASP's r²SCAN+rVV10 differs by 6% on 23 energies (of 36 meV per formula unit on average).", "In undoped crystals, on 33 energies (of 47 meV per formula unit on average), the differences from the RPA are 6% for r²SCAN+rVV10, 33% for r²SCAN, 13% for PBEsol, 35% for LDA and 50% for HSE06.", "A doped cell's stress-free phases are searched twice, the second time harder. So a lower form may remain.", "Another quasi-random arrangement of the dopants changed 84 energies between phases by 24% on average, and 28 meV per formula unit at most."], "lowest_of_these": {"r²SCAN+rVV10": "antipolar", "r²SCAN": "antipolar", "PBEsol": "antipolar", "LDA": "antipolar"}, "phases": {"polar orthorhombic (Pca2₁)": {"search": "PET-MAD relaxed 1 start, of which 1 kept this phase, and r²SCAN+rVV10 refined 1.", "r²SCAN+rVV10": {"a_b_c_A": [5.274, 5.061, 5.08], "angles_deg": [90.7, 90.7, 90.6], "volume_per_cation_site_A3": 33.89, "by_element": {"Hf": {"coordination": 6.8, "bond_A": 2.139, "bader_charge_e": 2.73}, "Zr": {"coordination": 6.7, "bond_A": 2.151, "bader_charge_e": 2.69}, "O": {"coordination": 3.4, "bond_A": 2.144, "bader_charge_e": -1.36}}, "mean_anion_shifts_from_fluorite_A": {"tetragonal_along_a": 0.358, "polar_along_c": 0.279, "antipolar_along_c": 0.276}, "mean_stress_in_the_plane_GPa": 3.7}, "r²SCAN": {"a_b_c_A": [5.29, 5.072, 5.094], "angles_deg": [90.7, 90.7, 90.6]}, "PBEsol": {"a_b_c_A": [5.266, 5.055, 5.072], "angles_deg": [90.7, 90.7, 90.7]}, "LDA": {"a_b_c_A": [5.22, 5.018, 5.03], "angles_deg": [90.7, 90.7, 90.7]}, "gap_eV": {"r²SCAN+rVV10": 4.55, "r²SCAN": 4.55, "PBEsol": 4.01, "LDA": 4.02}}, "monoclinic (P2₁/c)": {"search": "PET-MAD relaxed 6 starts, of which 6 kept this phase, and r²SCAN+rVV10 refined 4.", "r²SCAN+rVV10": {"a_b_c_A": [5.082, 5.299, 4.932], "angles_deg": [89.6, 94.7, 90.1], "volume_per_cation_site_A3": 33.09, "by_element": {"Hf": {"coordination": 6.7, "bond_A": 2.122, "bader_charge_e": 2.72}, "Zr": {"coordination": 6.7, "bond_A": 2.133, "bader_charge_e": 2.68}, "O": {"coordination": 3.4, "bond_A": 2.124, "bader_charge_e": -1.35}}, "mean_stress_in_the_plane_GPa": -5.3}, "r²SCAN": {"a_b_c_A": [5.102, 5.31, 4.944], "angles_deg": [89.7, 94.7, 90.1]}, "PBEsol": {"a_b_c_A": [5.076, 5.296, 4.921], "angles_deg": [89.6, 94.7, 90.1]}, "LDA": {"a_b_c_A": [5.027, 5.259, 4.883], "angles_deg": [89.6, 94.8, 90.1]}, "gap_eV": {"r²SCAN+rVV10": 4.59, "r²SCAN": 4.58, "PBEsol": 3.99, "LDA": 4.0}}, "antipolar orthorhombic (Pbca)": {"search": "PET-MAD relaxed 4 starts, of which 4 kept this phase, and r²SCAN+rVV10 refined 2.", "r²SCAN+rVV10": {"a_b_c_A": [5.264, 5.044, 5.084], "angles_deg": [90.9, 90.8, 90.9], "volume_per_cation_site_A3": 33.74, "by_element": {"Hf": {"coordination": 6.9, "bond_A": 2.145, "bader_charge_e": 2.73}, "Zr": {"coordination": 6.8, "bond_A": 2.157, "bader_charge_e": 2.69}, "O": {"coordination": 3.5, "bond_A": 2.149, "bader_charge_e": -1.36}}, "mean_stress_in_the_plane_GPa": 4.9}, "r²SCAN": {"a_b_c_A": [5.276, 5.057, 5.099], "angles_deg": [90.8, 90.8, 91.0]}, "PBEsol": {"a_b_c_A": [5.257, 5.038, 5.076], "angles_deg": [90.9, 90.8, 90.9]}, "LDA": {"a_b_c_A": [5.216, 5.0, 5.034], "angles_deg": [90.9, 90.7, 90.9]}, "gap_eV": {"r²SCAN+rVV10": 4.45, "r²SCAN": 4.43, "PBEsol": 3.89, "LDA": 3.92}}, "tetragonal (P4₂/nmc)": {"search": "PET-MAD relaxed 3 starts, of which 3 kept this phase, and r²SCAN+rVV10 refined 1.", "r²SCAN+rVV10": {"a_b_c_A": [5.212, 5.077, 5.078], "angles_deg": [90.6, 91.4, 91.2], "volume_per_cation_site_A3": 33.57, "by_element": {"Hf": {"coordination": 6.5, "bond_A": 2.138, "bader_charge_e": 2.74}, "Zr": {"coordination": 6.5, "bond_A": 2.152, "bader_charge_e": 2.7}, "O": {"coordination": 3.2, "bond_A": 2.145, "bader_charge_e": -1.36}}, "mean_stress_in_the_plane_GPa": 2.2}, "r²SCAN": {"a_b_c_A": [5.233, 5.088, 5.089], "angles_deg": [90.6, 91.4, 91.1]}, "PBEsol": {"a_b_c_A": [5.198, 5.07, 5.071], "angles_deg": [90.6, 91.5, 91.3]}, "LDA": {"a_b_c_A": [5.139, 5.032, 5.034], "angles_deg": [90.5, 91.6, 91.4]}, "gap_eV": {"r²SCAN+rVV10": 4.82, "r²SCAN": 4.82, "PBEsol": 4.23, "LDA": 4.2}}, "non-polar orthorhombic (Pbcn)": {"search": "PET-MAD relaxed 2 starts, of which 0 kept this phase, and r²SCAN+rVV10 refined 1.", "not_found": "In r²SCAN+rVV10 it relaxed to a structure nearer to the monoclinic phase. It ended 0.18 Å rms from the pure monoclinic phase, with 0 atoms over 0.7 Å from its sites, and 40% of the way to the Pbcn phase. That end lies at +58.8 meV per formula unit from the polar phase."}, "best-oriented polar": {"search": "PET-MAD relaxed 6 starts, of which 6 kept this phase, and r²SCAN+rVV10 refined 2.", "r²SCAN+rVV10": {"a_b_c_A": [5.274, 5.061, 5.08], "angles_deg": [90.7, 90.7, 90.6], "volume_per_cation_site_A3": 33.89, "by_element": {"Hf": {"coordination": 6.8, "bond_A": 2.139, "bader_charge_e": 2.73}, "Zr": {"coordination": 6.7, "bond_A": 2.151, "bader_charge_e": 2.69}, "O": {"coordination": 3.4, "bond_A": 2.144, "bader_charge_e": -1.36}}, "mean_stress_in_the_plane_GPa": 3.7}, "r²SCAN": {"a_b_c_A": [5.29, 5.072, 5.094], "angles_deg": [90.7, 90.7, 90.6]}, "PBEsol": {"a_b_c_A": [5.266, 5.055, 5.072], "angles_deg": [90.7, 90.7, 90.7]}, "LDA": {"a_b_c_A": [5.22, 5.018, 5.03], "angles_deg": [90.7, 90.7, 90.7]}, "gap_eV": {"r²SCAN+rVV10": 4.55, "r²SCAN": 4.55, "PBEsol": 4.01, "LDA": 4.02}}}, "r²SCAN+rVV10_structure_of_the_polar_phase": {"cell_A": [[10.548, -0.059, -0.068], [-0.058, 10.121, -0.068], [-0.058, -0.059, 10.159]], "fractional_positions": {"Hf": "0.0160 0.0095 0.9999; 0.0160 0.0099 0.4996; 0.9838 0.2407 0.7501; 0.0163 0.5096 0.5005; 0.9844 0.7414 0.2512; 0.2659 0.2422 0.4999; 0.2658 0.7415 0.4996; 0.4841 0.2419 0.2513; 0.4845 0.2418 0.7510; 0.5165 0.5092 0.0002; 0.5164 0.5091 0.5000; 0.4844 0.7406 0.2508; 0.7335 0.0084 0.7498; 0.7657 0.2410 0.9995; 0.7656 0.2416 0.5000; 0.7657 0.7420 0.0003", "Zr": "0.9847 0.2417 0.2513; 0.0146 0.5090 0.9993; 0.9843 0.7428 0.7510; 0.2341 0.0066 0.2499; 0.2338 0.0079 0.7486; 0.2654 0.2421 0.9995; 0.2343 0.5075 0.2500; 0.2343 0.5070 0.7490; 0.2649 0.7414 0.9996; 0.5159 0.0092 0.9997; 0.5154 0.0098 0.4991; 0.4855 0.7414 0.7506; 0.7344 0.0073 0.2491; 0.7339 0.5070 0.2498; 0.7341 0.5064 0.7499; 0.7657 0.7426 0.4998", "O": "0.1350 0.1421 0.1252; 0.1157 0.1432 0.3761; 0.1343 0.1450 0.6250; 0.1139 0.1432 0.8747; 0.0657 0.4086 0.1788; 0.1815 0.4089 0.4311; 0.0647 0.4086 0.6790; 0.1828 0.4093 0.9302; 0.1345 0.6437 0.1266; 0.1153 0.6440 0.3759; 0.1357 0.6434 0.6247; 0.1152 0.6429 0.8752; 0.0655 0.9079 0.1780; 0.1826 0.9092 0.4313; 0.0649 0.9101 0.6775; 0.1819 0.9096 0.9294; 0.3856 0.1065 0.1255; 0.3655 0.1079 0.3752; 0.3846 0.1077 0.6245; 0.3661 0.1068 0.8746; 0.3167 0.3395 0.1810; 0.4313 0.3416 0.4290; 0.3166 0.3394 0.6797; 0.4329 0.3412 0.9283; 0.3857 0.6055 0.1248; 0.3660 0.6066 0.3756; 0.3849 0.6061 0.6237; 0.3664 0.6052 0.8756; 0.3174 0.8392 0.1811; 0.4322 0.8402 0.4288; 0.3161 0.8401 0.6788; 0.4318 0.8407 0.9293; 0.6354 0.1446 0.1255; 0.6156 0.1453 0.3753; 0.6356 0.1443 0.6260; 0.6163 0.1440 0.8746; 0.5649 0.4087 0.1787; 0.6820 0.4091 0.4312; 0.5648 0.4085 0.6784; 0.6824 0.4085 0.9312; 0.6349 0.6441 0.1257; 0.6144 0.6432 0.3754; 0.6352 0.6425 0.6257; 0.6155 0.6429 0.8766; 0.5659 0.9081 0.1796; 0.6829 0.9101 0.4301; 0.5661 0.9100 0.6796; 0.6833 0.9088 0.9289; 0.8848 0.1060 0.1237; 0.8658 0.1064 0.3761; 0.8843 0.1054 0.6245; 0.8655 0.1054 0.8749; 0.8163 0.3402 0.1784; 0.9308 0.3415 0.4304; 0.8162 0.3386 0.6802; 0.9317 0.3396 0.9281; 0.8846 0.6072 0.1252; 0.8669 0.6062 0.3756; 0.8854 0.6058 0.6250; 0.8645 0.6071 0.8760; 0.8167 0.8394 0.1803; 0.9328 0.8418 0.4282; 0.8161 0.8411 0.6807; 0.9319 0.8407 0.9312"}}, "run_times": ["one phase's search with PET-MAD, and its r²SCAN+rVV10 relaxations in our DFT code, 5 runs (96 atoms): 59 to 85 s each on 4 vCPUs (AMD EPYC).", "tighter r²SCAN+rVV10 relaxations of the phases in our DFT code, 6 runs (96 atoms): 48 to 128 s each on 8 vCPUs (AMD EPYC, Intel Xeon).", "one phase's r²SCAN+rVV10 relaxations in our DFT code as a clamped film, with starts and steps from PET-MAD, 6 runs (96 atoms): 101 to 354 s each on 4 vCPUs (AMD EPYC).", "r²SCAN+rVV10 single points in our DFT code, with a search for lower electronic states and Bader charges (96 atoms): 632 s on 16 vCPUs (AMD EPYC).", "the phases, bands and saddle relaxed again in r²SCAN, in our DFT code, with steps from PET-MAD (96 atoms): 1,455 s on 8 vCPUs (AMD EPYC).", "tighter r²SCAN relaxations of the phases in our DFT code (96 atoms): 1,314 s on 8 vCPUs (Intel Xeon).", "r²SCAN single points in our DFT code, with a search for lower electronic states (96 atoms): 317 s on 16 vCPUs (AMD EPYC).", "the phases, bands and saddle relaxed again in PBEsol, in our DFT code, with steps from PET-MAD (96 atoms): 818 s on 8 vCPUs (AMD EPYC).", "tighter PBEsol relaxations of the phases in our DFT code (96 atoms): 221 s on 8 vCPUs (AMD EPYC).", "PBEsol single points in our DFT code, with a search for lower electronic states (96 atoms): 67 s on 16 vCPUs (AMD EPYC).", "the phases, bands and saddle relaxed again in LDA, in our DFT code, with steps from PET-MAD (96 atoms): 1,775 s on 8 vCPUs (AMD EPYC).", "tighter LDA relaxations of the phases in our DFT code (96 atoms): 187 s on 8 vCPUs (AMD EPYC).", "LDA single points in our DFT code, with a search for lower electronic states (96 atoms): 67 s on 16 vCPUs (AMD EPYC).", "HSE06 single points in our DFT code, with a search for lower electronic states (96 atoms): 77 s on one H200.", "r²SCAN+rVV10 single points in our DFT code, with a search for lower electronic states (96 atoms): 285 s on 16 vCPUs (Intel Xeon).", "HSE06 single points in our DFT code, with a search for lower electronic states (96 atoms): 79 s on one H100."]}